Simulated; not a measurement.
{"formula": "UIrS4", "space_group": "P2/m", "property": "magnetic ground state among collinear orders", "method": {"name": "r²SCAN+rVV10", "program": "dft", "known_error": "On compounds of Ce, Yb and the actinides in our tests, it told rightly whether a magnet has a net moment or is an antiferromagnet in 29 of 41, and gave moments to 30 of 43 that have no magnetic order. Its competing phases and elements may have used any of our builds. Put on one zero, their energies agreed within 0.13 meV per atom in nine of ten, but about one magnetic run in fifty ended in another state."}, "notes": ["The moments are spins alone, and a site's is that within a sphere whose radius is about 0.4 of its atom's shortest bond.", "A label such as S1 counts that element's sites, in the structure's order.", "The values with spin–orbit coupling rest on a further run, with no atom moved and the spins started along c. All the others leave it out. A small change in an actinide's spin doesn't show that the coupling matters little.", "A partly filled 5f shell has several states in r²SCAN, and a calculation can end in one that is up to 0.1 eV per atom above the lowest, with another gap and another ranking of the magnetic orders.", "The moments on uranium are the spins alone, without the orbital moment, which opposes the spin and is usually as large or larger. The real moments on uranium, and their order, may be quite different, or they may vanish.", "r²SCAN puts the filled 5f levels of uranium too high and the empty ones too low, so the real gap may be much wider than r²SCAN's.", "With spin–orbit coupling a gap in r²SCAN+rVV10 is usually too narrow, so it needn't be nearer the real one than the gap without."], "caution": "Some of these results are doubtful; see the notes after them.", "values": {"magnetic_order": "antiferromagnetic", "kind_of_order_is_decided_in_this_method": false, "net_moment_μB_per_formula_unit": 0.0, "site_moments_μB": {"U": [1.19, -1.19], "S1": [0.05, -0.05], "S2": [0.06, -0.06]}, "with_spin_orbit": {"sizes_of_spin_moments_μB": {"U": 1.07}}, "without_it_on_the_same_k_points": {"sizes_of_spin_moments_μB": {"U": 1.19}}, "list_of_orders_from_another_structure_or_filling": [{"order": "spins opposed in none of the U–U pairs at 3.72 Å, all at 5.77 Å and half at 5.92 Å", "energy_meV_per_magnetic_atom": -157}, {"order": "the ground state's order (spins opposed in none of the U–U pairs at 3.72 Å, all at 5.77 Å and none at 5.92 Å)", "energy_meV_per_magnetic_atom": -8.6}, {"order": "spins opposed in none of the U–U pairs at 3.72 Å, all at 5.77 Å and all at 5.92 Å", "energy_meV_per_magnetic_atom": -3.5}, {"order": "parallel spins", "energy_meV_per_magnetic_atom": 0}, {"order": "spins opposed in all of the U–U pairs at 3.72 Å, all at 5.77 Å and none at 5.92 Å (0.9 μB on U)", "energy_meV_per_magnetic_atom": 2.1}]}, "structure": {"cell": {"a": 5.791, "b": 3.757, "c": 5.919, "beta": 87.2}, "sites": [["U", "1a", 0, 0, 0], ["Ir", "1e", 0.5, 0.5, 0], ["S", "2m", 0.3636, 0, 0.233], ["S", "2n", 0.1907, 0.5, 0.7407]], "relaxed_in": "r²SCAN+rVV10", "starting_structure": "a calculated one from the Alexandria database"}, "ground_state": {"method": "r²SCAN+rVV10", "program": "dft", "energy_above_hull_meV_per_atom": 72}, "notes_on_the_results": {"notes": ["By their coarse meshes of k-points, the list's energies can be several meV off.", "The crystal's relaxation moved far from the starting structure.", "The magnetic order is undecided, since the orders that were compared may have ended in different structures or states. The values are for the one that ends lowest. Spins are parallel out to 3.76 Å, and opposed in all of the U–U pairs at 5.79 Å and in none at 5.92 Å. The spins form alternating (100) layers, 5.8 Å apart.", "This is the lowest state found from 16 collinear starts. The list's distances and energies, per U, are from rougher runs with fewer k-points, on the structure to which parallel spins first relaxed. The comparison of the orders puts this state 1.4 meV per U below parallel spins. The order that is lowest in the list ends 0.4 meV per U above this one. The list leaves out further states, from +0.6 up.", "Parallel spins gain 154 meV per U in a state that another run of the search reached, and that their final run lacks. The comparison of the orders is with that run, which has 84% of this state's k-points. So the difference isn't counted as a coupling of the spins, and parallel ones may lie lower still. Much of that gain may come from another filling of the f orbitals.", "The list is from before parallel spins gained 154 meV per U, so its differences hold much of that gain, and aren't couplings of the spins."]}}